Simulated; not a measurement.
{"formula": "FeGeAsO", "space_group": "Pmc2_1", "property": "altermagnetism and spin splitting", "method": {"name": "r²SCAN", "program": "dft", "known_error": "Its classing of a given order agreed with a second analysis for all 137 antiferromagnets in our tests, so it is as sure as the calculated order and structure."}, "notes": ["The remaining notes are on the crystal's structure and ground state.", "r²SCAN can give a metal moments that are too large, or that the real one lacks, and can choose the wrong order."], "caution": "The crystal's structure or ground state is in some doubt; see the notes after the results.", "structure": {"cell": {"a": 3.892, "b": 5.976, "c": 5.807}, "sites": [["Fe", "2a", 0, 0.1368, 0], ["Ge", "2b", 0.5, 0.2805, 0.3945], ["As", "2b", 0.5, 0.3018, 0.8279], ["O", "2a", 0, 0.169, 0.344]], "relaxed_in": "r²SCAN", "starting_structure": "a calculated one from the Open Quantum Materials Database"}, "values": {"is_altermagnet": false, "largest_spin_moment_within_a_sphere_μB": 3.08, "best_other_order_less_best_altermagnet_meV_per_magnetic_atom": -176}, "ground_state": {"method": "r²SCAN", "program": "dft", "energy_above_hull_meV_per_atom": 398, "magnetic_order": "antiferromagnetic"}, "notes_on_the_results": {"notes": ["In the calculated order, spins are opposed in all of the Fe–Fe pairs at 3.33 Å and in all at 3.89 Å. The real crystal's pattern can be another.", "It isn't an altermagnet, since a translation takes one spin's atoms to the other's, which makes the two spins' bands the same at every k-point. Of the orders that were searched, the best altermagnet lies 176 meV per Fe higher. That compares the best order of each sort on the structure and k-points of the search's rougher runs, and so leaves out what each gains by relaxing.", "The remaining notes are on the crystal's structure and ground state.", "Started from a learned potential's guess instead, DFT relaxes the crystal into another form, with space group Pmc2_1 and 16.50 Å³ per atom, which is 16 meV per atom lower, and which the energy above the hull doesn't count."]}}